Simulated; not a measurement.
{"formula": "CdSe", "space_group": "Fm-3m", "property": "Seebeck coefficient against doping and temperature", "of": {"carriers": "holes"}, "method": {"name": "Boltzmann equation at a constant relaxation time, on HSE06's bands with spin–orbit coupling, as our own script fitted them to its levels and r²SCAN's", "program": "The DFT code and BoltzTraP2 26.3.1", "known_error": "In our tests on five undoped semimetals at 300 K, it had the wrong sign in two, and missed the measured coefficients by 8 to 79 μV/K, while it gave another, Fe₂VAl, a false gap of about 1 eV. In later tests with the DFT code on ScAs and WSi₂, whose bands overlap by over 1 eV, it had the right signs, and missed their small coefficients by up to 7 μV/K. In our tests on 16 doped crystals with gaps under 1 eV in r²SCAN, it missed 66 measured coefficients by 20 μV/K in the median, and nine in ten by under 70."}, "notes": ["BoltzTraP2 interpolated the bands from 282 k-points that symmetry leaves distinct, and misses further points near the edges by about 1 meV.", "The undoped values hang on the gap, and the coefficient above all on the assumption that electrons and holes have the same relaxation time.", "Each mass is that of one parabolic band with as many holes and the same conductivity or Seebeck coefficient. Those are of the holes alone, and count the undoped crystal's own among them.", "While one sign of carrier conducts, the coefficient depends on how the relaxation time changes with energy, and not on its length. The second set of values has scattering in proportion to the density of states, which in doped crystals missed measurements by more, nearly always falling short, and sometimes had the wrong sign.", "Doping only moves the Fermi level in the static crystal's bands, which is crude at 10²¹ per cm³. Phonon drag and polarons are left out, and whether the crystal can be so doped or so heated isn't calculated.", "The remaining notes are on the crystal's structure and ground state.", "A real form can lie above another if it is made at high pressure or temperature. DFT can also misrank two forms, as r²SCAN puts rutile above anatase, and hcp Co above bcc."], "caution": "Some of these results are doubtful; see the notes after them.", "structure": {"cell": {"a": 5.685}, "sites": [["Cd", "4a", 0, 0, 0], ["Se", "4b", 0.5, 0.5, 0.5]], "relaxed_in": "r²SCAN", "starting_structure": "a calculated one from the Materials Project"}, "values": {"net_doping_per_cm3": [1e+18, 1e+19, 1e+20, 1e+21], "seebeck_coefficient_microvolt_per_K": {"300 K": [616, 467, 288, 128], "600 K": [-24, 216, 366, 183], "900 K": [-22, 20, 289, 215]}, "seebeck_coefficient_with_scattering_by_density_of_states_microvolt_per_K": {"300 K": [149, 302, 140, 94], "600 K": [-260, -274, 130, 146], "900 K": [-187, -195, -187, 150]}, "conductivity_over_relaxation_time_1e18_per_ohm_m_s": {"300 K": [0.067, 0.64, 6.2, 60], "600 K": [1.2, 1.2, 5.9, 57], "900 K": [5.2, 5.0, 7.1, 55]}, "undoped_seebeck_coefficient_microvolt_per_K": {"300 K": -137, "600 K": -49, "900 K": -26}, "undoped_seebeck_coefficient_with_scattering_by_density_of_states_microvolt_per_K": {"300 K": -468, "600 K": -255, "900 K": -186}, "undoped_conductivity_over_relaxation_time_1e18_per_ohm_m_s": {"300 K": 0.026, "600 K": 1.2, "900 K": 5.3}, "undoped_carriers_of_each_sign_per_cm3": {"300 K": 1.2e+17, "600 K": 5.9e+18, "900 K": 2.7e+19}, "fermi_level_below_the_valence_band_top_eV": {"300 K": [-0.11, -0.05, 0.01, 0.1], "600 K": [-0.21, -0.17, -0.07, 0.08], "900 K": [-0.26, -0.25, -0.16, 0.04]}, "conductivity_mass_in_electron_masses": {"300 K": [0.44, 0.44, 0.45, 0.47], "600 K": [0.48, 0.48, 0.48, 0.49], "900 K": [0.51, 0.51, 0.51, 0.52]}, "seebeck_mass_in_electron_masses": {"300 K": [3.7, 3.8, 4.3, 4.9], "600 K": [4.3, 4.3, 4.3, 4.1], "900 K": [3.9, 3.9, 3.8, 3.7]}, "highest_power_factor_over_relaxation_time_1e10_W_per_m_K2_s": {"300 K": 100, "600 K": 190, "900 K": 250}, "doping_at_that_power_factor_per_cm3": {"300 K": 8e+20, "600 K": 1e+21, "900 K": 1e+21}, "seebeck_coefficient_at_that_power_factor_microvolt_per_K": {"300 K": 148, "600 K": 183, "900 K": 215}, "gap_of_these_bands_eV": 0.27}, "ground_state": {"method": "r²SCAN", "program": "dft", "energy_above_hull_meV_per_atom": 104, "magnetic_order": "none"}, "notes_on_the_results": {"notes": ["The bands are r²SCAN's, corrected by a fit to HSE06's own levels at 58 k-points. Near the edges the fit misses a point that is left out of it by about 2 meV, on average.", "The bands have a gap of 0.27 eV, against an overlap of 0.04 eV in r²SCAN with spin–orbit coupling.", "Within 0.3 eV of their top, the valence bands have maxima at L (4 valleys), at a point near k = (0.39, 0.39, 0.01) (12 valleys, 0.07 eV lower) and at L (4 valleys, 0.26 eV lower). Here k is in the reciprocal axes of the conventional cell. Valleys with a barrier of under 15 meV between them count as one.", "If the real crystal has a gap, even HSE06 may leave it too narrow or closed, since the structure was relaxed without one, which can move the bonds that set it.", "The undoped crystal's own electrons and holes change the coefficient by 10 μV/K or more up to 10¹⁸ per cm³ at 300 K, up to 10¹⁹ at 600 K and up to 10²⁰ at 900 K, and the second set's often at heavier doping and lower temperature too. Those values, of which some even have their sign reversed, hang on the gap, and on giving electrons and holes the same relaxation time.", "The highest power factor is sought among the dopings of 10¹⁷ to 10²¹ per cm³ that give the coefficient the carriers' own sign, and leave the Fermi level within 0.5 eV of the gap. At 600 and 900 K it is still rising at one of those limits.", "The remaining notes are on the crystal's structure and ground state.", "The crystal lies 104 meV per atom above another structure of this formula, a measured one (COD 9016056) in space group P6_3mc.", "The ground state's bands, in r²SCAN, touch or overlap only slightly, and that functional can close a real gap."]}, "run_times": {"this_property": ["r²SCAN+SOC single point with band energies, 5 runs (2 atoms, 10×10×10 k-mesh): from 5 s (bands at 19 k-points) to 11 s (bands at 195 k-points) on 4 vCPUs (AMD EPYC), summing to 38 s.", "Gaussian-process model of a hybrid's correction to the bands, 3 runs: 1 s each on 4 vCPUs (Intel Xeon), summing to 3 s.", "HSE06+SOC single point with band energies, 2 runs (2 atoms, 5×5×5 k-mesh, light settings): 25 s (bands at 20 k-points) and 33 s (bands at 28 k-points) on 16 vCPUs (AMD EPYC).", "BoltzTraP2, band interpolation and Boltzmann transport (2 atoms, 4 bands, 282 irreducible k-points): 18 s on 4 vCPUs (Intel Xeon).", "BoltzTraP2, band interpolation and search for valleys (2 atoms, 4 bands, 282 irreducible k-points): 23 s on 4 vCPUs (Intel Xeon).", "Together these used 21 vCPU-minutes."]}}